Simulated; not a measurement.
{"formula": "Ti2AlN", "space_group": "P6_3/mmc", "property": "the elastic constants, and the bulk, shear and Young's moduli, in HSE06+D3", "method": {"name": "small strains in HSE06, starting from the crystal as relaxed in HSE06+D3", "program": "dft", "run_in": "HSE06+D3", "as_run": ["The DFT code strained the relaxed crystal in HSE06+D3. Its stresses are corrected for a coarse k-mesh by runs of r²SCAN+rVV10. r²SCAN has next to no gap there, so that correction is rough."], "in_general": "The crystal is relaxed in HSE06, with D3 dispersion if its ground state is in HSE06+D3 or has layers, chains or molecules, and strained slightly along each independent direction, in its magnetic order. Each cell's atoms are relaxed on a coarse k-mesh, and r²SCAN's change of stress on a fine one corrects for that, except in magnetic, correlated or nearly gapless insulators. The moduli are Hill's means at 0 K. The DFT code relaxes the crystal and each strained cell's atoms, and gives the stresses. Our own scripts combine them and fit the constants.", "caveats": ["Those differ slightly, which adds to the error of any difference between the runs, and can by itself fail a check."]}, "caution": "Some of these results are doubtful; see the notes after them.", "structure": {"cell": {"a": 2.919, "c": 13.36}, "sites": [["Ti", "4f", "1/3", "2/3", 0.5867], ["Al", "2c", "1/3", "2/3", 0.25], ["N", "2a", 0, 0, 0]], "relaxed_in": "HSE06+D3", "starting_structure": "a calculated one from the Materials Project"}, "values": {"bulk_modulus_in_HSE06+D3_in_GPa": 194, "shear_modulus_in_HSE06+D3_in_GPa": 153, "Young's_modulus_in_HSE06+D3_in_GPa": 363}, "notes_on_the_results": {"notes": ["The DFT code strained the relaxed crystal in HSE06+D3. Its stresses are corrected for a coarse k-mesh by runs of r²SCAN+rVV10. r²SCAN has next to no gap there, so that correction is rough.", "Elastic constants in GPa (atoms relaxed under strains of about 2%, x along a and y in the plane of a and b): C₁₁ = 397, C₁₂ = 82.8, C₁₃ = 107, C₃₃ = 357, C₄₄ = 162.", "A polycrystal, by Hill's mean: bulk modulus 194 GPa, shear modulus 153 GPa, Young's modulus 363 GPa, Poisson's ratio 0.19.", "With 300 k-points on the coarse mesh in place of 162, the bulk and shear moduli are 194 and 153 GPa, and single strains' stiffnesses move by up to 2%.", "Held at the hybrid's lattice and not its own, and with its atoms relaxed, r²SCAN+rVV10 gives a bulk modulus of 211 GPa and a shear modulus of 150 GPa."], "on_the_method": {"caveats": ["With 300 k-points on the coarse mesh in place of 162, the bulk and shear moduli are 194 and 153 GPa, and single strains' stiffnesses move by up to 2%."]}}, "run_times": {"this_calculation": ["r²SCAN+rVV10 relaxation in a fixed cell for the elastic constants, 5 runs (8 atoms, 2,645 k-points): from 9 s (3 steps) to 71 s (4 steps) on 16 vCPUs, summing to 2.5 min.", "HSE06+D3 relaxation in a fixed cell for the elastic constants, 4 runs (8 atoms, 162 k-points): from 42 s (4 steps) to 3.9 min (5 steps) on 16 vCPUs, summing to 7.5 min.", "r²SCAN+rVV10 single point for the elastic constants, 8 runs (8 atoms): from 9 s (162 k-points) to 17 s (300 k-points) on 4 vCPUs (Intel Xeon), summing to 1.7 min.", "r²SCAN+rVV10 single point for the elastic constants, 4 runs (8 atoms, 2,645 k-points): 3 to 21 s each on 16 vCPUs, summing to 41 s.", "HSE06+D3 single point for the elastic constants, 4 runs (8 atoms, 300 k-points): 25 s to 3.3 min each on 16 vCPUs (AMD EPYC), summing to 5.6 min.", "Together these used 4.5 vCPU-hours."]}}